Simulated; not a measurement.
{"formula": "C14H17N3O2", "space_group": "P-1", "property": "refractive index and optical absorption", "method": {"name": "r²SCAN+rVV10 by independent particles, moved to HSE06's gap, without excitons, local fields, phonons or spin–orbit coupling", "program": "dft", "known_error": "In our tests on three crystals of molecules or rare-gas atoms the refractive index was 6 to 9% too high, partly because their relaxed cells are denser than the measured ones."}, "notes": ["Local fields, which are strong in a molecule or a molecular ion, would lower the index most along its bonds, and can halve the birefringence, though they hardly changed a carbonate's.", "The onsets rest on HSE06's gap, which is too narrow in such crystals, and leave out excitons, which lower a real edge and so take back much of that error, or reverse it. In our two tests, that gap lay 0.3 and 0.4 eV above the measured edge of absorption.", "The remaining notes are on the crystal's structure and ground state.", "In a crystal of molecules, the gap in r²SCAN+rVV10 was typically 35 to 45% narrower than by G₀W₀ in our tests."], "caution": "Some of these results are doubtful; see the notes after them.", "values": {"refractive_index_at_long_wavelengths": 1.74, "electronic_permittivity": 3.02, "refractive_index_at_589_nm": 1.8, "refractive_index_at_589_nm_by_polarisation": {"at 29° from b": 1.52, "at 35° from c": 1.82, "at 57° from a": 2.02}, "birefringence_at_long_wavelengths": 0.408, "birefringence_at_589_nm": 0.497, "abbe_number": 15, "onset_of_direct_absorption_at_1_per_μm_eV": 3.64, "onset_above_band_gap_eV": 0.06, "onset_of_direct_absorption_at_10_per_μm_eV": 3.7, "direct_absorption_at_589_nm_per_μm": 0, "efficiency_of_an_ideal_solar_cell_0.5_μm_thick_by_direct_absorption_percent": 0.8}, "structure": {"cell": {"a": 7.697, "b": 9.656, "c": 9.657, "alpha": 79.53, "beta": 86.8, "gamma": 73.97}, "sites": [["C", "2i", -0.0043, 0.154, 0.0735], ["C", "2i", 0.0757, 0.0599, 0.1937], ["C", "2i", 0.1624, 0.7387, 0.9061], ["C", "2i", 0.1623, 0.8374, 0.6712], ["C", "2i", 0.1712, 0.5576, 0.3811], ["C", "2i", 0.2333, 0.6312, 0.0249], ["C", "2i", 0.2497, 0.9607, 0.1895], ["C", "2i", 0.2672, 0.5531, 0.1385], ["C", "2i", 0.2744, 0.3174, 0.2934], ["C", "2i", 0.3006, 0.4704, 0.2823], ["C", "2i", 0.297, 0.1079, 0.748], ["C", "2i", 0.3372, 0.2927, 0.8895], ["C", "2i", 0.4025, 0.882, 0.2011], ["C", "2i", 0.4116, 0.2086, 0.7699], ["H", "2i", 0.057, 0.15, 0.9708], ["H", "2i", 0.0315, 0.5662, 0.3568], ["H", "2i", 0.139, 0.3247, 0.259], ["H", "2i", 0.1755, 0.9163, 0.4643], ["H", "2i", 0.1885, 0.6675, 0.3698], ["H", "2i", 0.1583, 0.1736, 0.7252], ["H", "2i", 0.2011, 0.5009, 0.489], ["H", "2i", 0.1982, 0.3576, 0.8658], ["H", "2i", 0.2916, 0.2631, 0.4032], ["H", "2i", 0.2988, 0.0249, 0.8417], ["H", "2i", 0.3615, 0.7688, 0.5279], ["H", "2i", 0.3383, 0.2171, 0.9885], ["H", "2i", 0.3493, 0.0535, 0.6588], ["H", "2i", 0.373, 0.253, 0.2279], ["H", "2i", 0.4182, 0.3657, 0.9027], ["H", "2i", 0.4287, 0.6046, 0.7298], ["H", "2i", 0.4561, 0.3868, 0.6542], ["O", "2i", 0.4094, 0.3055, 0.6391], ["O", "2i", 0.4796, 0.4605, 0.3242], ["N", "2i", 0.0017, 0.9372, 0.679], ["N", "2i", 0.2429, 0.7333, 0.7796], ["N", "2i", 0.245, 0.8434, 0.5457]], "relaxed_in": "r²SCAN+rVV10", "starting_structure": "a measured one from the Crystallography Open Database"}, "ground_state": {"method": "r²SCAN+rVV10", "program": "dft", "energy_above_hull_meV_per_atom": 254, "magnetic_order": "none"}, "notes_on_the_results": {"notes": ["Every transition is moved up by 0.76 eV, which makes the least direct gap 3.58 eV, as in HSE06. That is also its band gap.", "The transition across r²SCAN+rVV10's least direct gap, at Γ, is forbidden or nearly so: its Kane energy 2|p|²/m is under 0.01 eV. The first transition at that point whose mean Kane energy is 1 eV or more lies 1.10 eV higher.", "Some polarisation reaches 1 per μm at 3.62 eV, but from 4.05 to 4.27 eV none does, and only at 4.66 eV do they all. The first polarisation lies at 54° from b and the last at 30° from b, 83° apart. In between, the strongest absorption falls back to 0.00 per μm, at 4.18 eV.", "Up to 11 eV, the mean ε₂, smoothed by 0.1 eV, has peaks of 3.2 at 3.8 eV, 3.5 at 4.9 eV, 2.0 at 6.0 eV and 2.2 at 7.3 eV.", "A weaker band lies below the main absorption, and the onset at 1 per μm may be either's.", "The remaining notes are on the crystal's structure and ground state.", "Its volume ends 6% smaller than in the measured structure from which it began. The calculation leaves out thermal and zero-point expansion."]}, "run_times": {"this_property": ["HSE06 single point with band energies (72 atoms, 18 k-points, bands at 7 k-points): 54 s on 32 vCPUs (Intel Xeon).", "r²SCAN+rVV10 single point with independent-particle optics (72 atoms, 36 k-points, 268 bands, k·p interpolation between the k-points): 60 s on 16 vCPUs (Intel Xeon).", "r²SCAN+rVV10 single point with independent-particle optics (72 atoms, 36 k-points, 1 k-point for the optics, 99 empty bands): 48 s on 16 vCPUs (Intel Xeon).", "Together these used 58 vCPU-minutes."]}}